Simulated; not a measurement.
{"formula": "Ba2B12H12", "space_group": "Fm-3", "property": "electric field gradients and quadrupole couplings", "method": {"name": "r²SCAN", "program": "dft", "known_error": "In our tests on 74 crystals, none a known magnet or with a U, 83 quadrupole couplings lay typically 10% from the measured ones, but small ones can be far off, and in four salts with nearly degenerate d orbitals Fe's Mössbauer splittings were mostly 1.6 to 3 times too large."}, "notes": ["The gradients are for atoms at rest. Vzz is the tensor's principal value of largest size. A coupling is the size of eQVzz/h, for the isotope's tabulated quadrupole moment Q (Stone, IAEA, INDC(NDS)-0833, 2021).", "The gradients are those of the magnetic state, whose order, uneven filling of the orbitals or slight distortion can give a site a gradient or an asymmetry that the structure's symmetry forbids. Where it makes a site's atoms differ, the largest is given. An NQR line leaves out the hyperfine field of that order, which would split it.", "Our tests had no ²H."], "caution": "Some of these results are doubtful; see the notes after them.", "structure": {"cell": {"a": 10.458}, "sites": [["Ba", "8c", 0.25, 0.25, 0.25], ["B", "48h", 0, 0.0851, 0.1377], ["H", "48h", 0, 0.1398, 0.2393]], "relaxed_in": "r²SCAN", "starting_structure": "a guess, made by putting other elements into another crystal's structure, and relaxing or resizing it with learned potentials"}, "values": {"sites": {"Ba": {"Vzz_1e21_V_per_m2": 0.0}, "B": {"Vzz_1e21_V_per_m2": -0.57, "asymmetry": 0.1, "Vzz_axis": "towards a neighbouring H", "isotope": "11B", "quadrupole_coupling_size_MHz": 0.56, "highest_NQR_line_MHz": 0.281}, "H": {"Vzz_1e21_V_per_m2": 1.85, "asymmetry": 0.11, "isotope": "2H", "quadrupole_coupling_size_MHz": 0.128, "highest_NQR_line_MHz": 0.099}}}, "ground_state": {"method": "r²SCAN", "program": "dft", "energy_above_hull_meV_per_atom": 120, "magnetic_order": "ferromagnetic"}, "notes_on_the_results": {"notes": ["Among the atoms of B, Vzz lies along 6 different directions.", "By Löwdin's projections, B's p orbital along the axis of Vzz holds 0.92 electrons, and the two across it 0.77 each on average. These counts move charge from anions to cations, so they compare only between sites with like neighbours, and to about 0.03 electron. In our tests an imbalance of under 0.2 electron followed the gradient poorly.", "At H, a coarser mesh of k-points may change the gradient by up to a quarter, or by 0.04 × 10²¹ V/m² where it is small.", "The remaining notes are on the crystal's structure and ground state.", "DFT often gives a metal weak moments that the real one lacks, so this one's may not be real.", "The ground state's Fermi level lies about 0.8 eV above a gap of about 5.4 eV, with 2 electrons between them for every 26 atoms."]}, "run_times": {"this_property": ["r²SCAN single point with electric field gradients, 2 runs (26 atoms, spin-polarised): 14 s (7×7×7 k-mesh) and 14 s (6×6×6 k-mesh) on 16 vCPUs (Intel Xeon).", "r²SCAN single point (26 atoms, 7×7×7 k-mesh, spin-polarised): 22 s on 16 vCPUs (Intel Xeon).", "Together these used 13 vCPU-minutes."]}}